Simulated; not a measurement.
{"material": "amorphous Zn₆₆Sn₃₄ oxide", "family": "amorphous oxide semiconductors", "design": {"base": "Zn", "second": "Sn", "second_percent": 34, "third": null, "third_percent": 0, "fourth": null, "fourth_percent": 0}, "nominal_atomic_percent": {"O": 57.26, "Sn": 14.53, "Zn": 28.21}, "method": "One cell of this glass, which learned potentials quenched from the melt and DFT then relaxed. One cell's values scatter about the glass's. Springs kept the hot anions from pairing. So fast a quench leaves more disorder than a real glass has, and the composition may really crystallise or unmix. VASP then calculated the cells in r²SCAN+rVV10 at one k-point, without spin. A cell counts as relaxed if no force is over 0.15 eV/Å. A learned potential proposes how the ions follow a strain or a field, and directions in which it slides are pinned. That can leave one cell's modulus a fifth too high. The moduli are Voigt's averages, an upper bound. Neighbours are counted within 1.32 times the cation's usual distance to its three nearest anions, and their means are over the cations. The mean bond length averages each kind of bond's median. The formation energy is from the elements' crystals and molecules, whose runs had their own cutoff and k-meshes, with no correction. The electrons' responses are plain r²SCAN's. The spectrum is of independent electrons on a finer mesh, with the empty bands raised by HSE06's shift. Tauc's line is fitted where α is 30,000 to 200,000 per cm, and no gap is given where it ends well below the cells' lowest transitions. The index is at 633 nm, from ε∞ in a finite field, with that spectrum's dispersion.", "check_against_measurements": {"summary": "Against measurements on dense films and bulk glasses of oxides and oxynitrides, this method's mean error, and its root-mean-square error in a change, were: density 1% low and 5% (45 cases); Young's modulus 18% low and 21% (29 cases); index 1% high and 3% (34 cases); dielectric constant κ 3% low and 37% (76 cases); Tauc gap 13% low and 23% (31 cases, and 1 with no value). Over amorphous materials of all sorts, they were 1% high and 2% for 50 bond lengths, and 1% high and 13% for 53 coordination numbers. No formation energy or thermal conductivity was compared.", "properties": {"density": {"bar": "met", "least_change_taken_as_resolved": "12%"}, "Young's modulus": {"bar": "missed, with an error in a change of 21% (23% among films), against a bar of 11% and 64% for predicting no change", "least_change_taken_as_resolved": "26%"}, "refractive index": {"bar": "missed, with an error in a change of 4.1% among films, against a bar of 3.5% and 19% for predicting no change", "least_change_taken_as_resolved": "7%"}, "dielectric constant κ": {"bar": "missed, with an error in a change of 37% (45% among films), against a bar of 15% and 90% for predicting no change", "least_change_taken_as_resolved": "57%"}, "mean bond length": {"bar": "missed, with an error in a change of 2.7% among films, against a bar of 2% and 22% for predicting no change", "least_change_taken_as_resolved": "4%"}, "mean coordination number": {"bar": "missed, with an error in a change of 13% (15% among films), against a bar of 10% and 69% for predicting no change", "least_change_taken_as_resolved": "17%"}}}, "atoms_in_the_cell": {"O": 59, "Sn": 15, "Zn": 29}, "density_g_per_cm3": 6.272, "youngs_modulus_gpa": 133.746, "mean_coordination": 5.023, "mean_bond_length_angstrom": 2.038, "formation_energy_ev_per_atom": -1.676, "bulk_modulus_gpa": 111.674, "shear_modulus_gpa": 51.425, "failures": [], "structure_from_the_learned_potential": {"cubic_cell_side_angstrom": 10.709, "positions_angstrom": {"O": [[3.916, 6.255, 10.429], [8.633, 2.975, 4.014], [1.258, 8.51, 8.267], [0.42, 0.442, 6.534], [6.714, 4.768, 9.817], [6.443, 5.081, 4.163], [4.079, 4.181, 5.123], [7.803, 2.072, 9.671], [3.972, 2.525, 9.542], [9.409, 0.481, 4.175], [9.92, 8.858, 3.12], [9.977, 3.272, 7.914], [4.197, 7.973, 8.032], [7.176, 0.368, 2.823], [5.017, 5.263, 7.409], [3.639, 6.357, 2.488], [9.124, 4.914, 1.266], [8.96, 7.737, 0.989], [1.385, 6.872, 0.221], [3.332, 9.236, 2.877], [8.357, 10.363, 0.543], [3.679, 9.126, 10.541], [1.081, 7.003, 3.051], [6.131, 2.427, 4.802], [9.381, 5.443, 4.204], [6.725, 5.938, 1.666], [6.893, 3.173, 1.807], [6.073, 8.751, 1.724], [9.99, 8.396, 5.893], [4.104, 1.07, 3.096], [0.389, 3.297, 4.857], [5.566, 0.932, 0.711], [8.423, 1.961, 6.486], [1.902, 8.986, 5.184], [8.661, 10.363, 8.387], [2.767, 0.961, 0.478], [4.633, 9.981, 5.446], [10.387, 5.605, 6.769], [1.251, 0.482, 3.665], [0.682, 9.587, 0.738], [2.051, 6.035, 8.151], [7.781, 4.604, 6.823], [0.497, 1.063, 9.337], [2.061, 3.437, 7.48], [3.198, 0.268, 8.208], [1.252, 4.06, 10.285], [9.272, 5.654, 9.214], [7.495, 8.092, 3.867], [5.654, 2.622, 7.435], [5.853, 10.44, 8.744], [7.313, 7.592, 6.917], [4.8, 7.332, 4.635], [1.315, 4.31, 2.247], [3.061, 1.517, 5.672], [6.805, 7.617, 9.822], [9.752, 1.928, 1.396], [7.196, 10.259, 5.861], [4.09, 3.995, 1.589], [2.023, 6.186, 5.318]], "Sn": [[4.323, 0.383, 9.899], [8.052, 9.243, 2.278], [3.047, 10.599, 4.441], [9.393, 3.803, 5.85], [2.88, 7.516, 4.006], [6.003, 4.1, 5.989], [7.96, 4.55, 2.915], [0.181, 7.875, 1.535], [0.083, 9.961, 4.836], [2.556, 5.359, 1.041], [7.637, 1.151, 4.759], [7.611, 1.557, 0.906], [0.61, 4.683, 8.414], [8.025, 6.189, 0.029], [2.694, 7.596, 9.323]], "Zn": [[10.325, 0.38, 0.202], [7.031, 1.168, 7.931], [1.97, 2.258, 9.787], [2.45, 9.943, 1.315], [5.147, 7.787, 0.278], [6.135, 8.661, 5.33], [5.283, 10.412, 2.348], [8.676, 6.365, 7.425], [1.295, 10.378, 8.163], [8.47, 9.224, 6.897], [9.769, 1.221, 7.913], [5.148, 3.94, 8.892], [8.223, 3.782, 8.851], [3.722, 2.085, 7.46], [5.826, 6.975, 8.028], [4.562, 4.951, 3.43], [0.968, 7.345, 6.662], [3.111, 5.148, 6.639], [0.794, 5.154, 3.977], [10.461, 1.93, 3.355], [9.17, 7.316, 4.476], [3.94, 2.128, 1.464], [7.465, 9.482, 9.605], [4.457, 9.712, 7.301], [1.307, 2.176, 6.123], [4.269, 2.4, 4.441], [10.604, 3.691, 1.024], [5.93, 7.142, 3.054], [5.76, 4.4, 0.75]]}}, "structure_relaxed_by_dft": {"cubic_cell_side_angstrom": 10.695, "positions_angstrom": {"O": [[3.92, 6.236, 10.402], [8.618, 2.976, 4.013], [1.233, 8.496, 8.273], [0.416, 0.428, 6.517], [6.709, 4.77, 9.804], [6.432, 5.087, 4.159], [4.068, 4.176, 5.116], [7.791, 2.069, 9.657], [3.979, 2.527, 9.546], [9.393, 0.48, 4.164], [9.909, 8.841, 3.121], [9.967, 3.267, 7.905], [4.18, 7.96, 8.005], [7.159, 0.367, 2.829], [5.013, 5.262, 7.397], [3.643, 6.357, 2.47], [9.124, 4.924, 1.274], [8.938, 7.729, 0.987], [1.385, 6.861, 0.217], [3.336, 9.222, 2.872], [8.353, 10.351, 0.548], [3.672, 9.106, 10.522], [1.091, 6.997, 3.036], [6.12, 2.429, 4.792], [9.369, 5.44, 4.194], [6.717, 5.935, 1.66], [6.89, 3.177, 1.798], [6.072, 8.733, 1.72], [9.981, 8.383, 5.892], [4.087, 1.068, 3.092], [0.391, 3.285, 4.849], [5.564, 0.925, 0.714], [8.415, 1.965, 6.48], [1.897, 8.968, 5.174], [8.662, 10.345, 8.391], [2.761, 0.954, 0.479], [4.631, 9.97, 5.43], [10.374, 5.594, 6.747], [1.247, 0.468, 3.642], [0.675, 9.567, 0.735], [2.049, 6.028, 8.143], [7.773, 4.6, 6.814], [0.501, 1.062, 9.323], [2.058, 3.429, 7.489], [3.196, 0.268, 8.197], [1.251, 4.066, 10.28], [9.279, 5.654, 9.201], [7.483, 8.089, 3.869], [5.649, 2.619, 7.426], [5.843, 10.424, 8.735], [7.307, 7.589, 6.899], [4.789, 7.314, 4.636], [1.321, 4.296, 2.254], [3.045, 1.508, 5.666], [6.802, 7.605, 9.799], [9.736, 1.928, 1.398], [7.188, 10.261, 5.879], [4.085, 3.99, 1.593], [2.02, 6.175, 5.306]], "Sn": [[4.316, 0.383, 9.891], [8.042, 9.238, 2.281], [3.037, 10.582, 4.434], [9.386, 3.802, 5.839], [2.879, 7.502, 3.998], [5.993, 4.1, 5.98], [7.948, 4.548, 2.912], [0.172, 7.855, 1.526], [0.078, 9.942, 4.82], [2.554, 5.346, 1.035], [7.626, 1.154, 4.754], [7.599, 1.554, 0.905], [0.6, 4.689, 8.414], [8.019, 6.182, 0.026], [2.688, 7.588, 9.311]], "Zn": [[10.309, 0.375, 0.194], [7.021, 1.152, 7.907], [1.971, 2.266, 9.761], [2.441, 9.926, 1.313], [5.142, 7.769, 0.277], [6.131, 8.649, 5.326], [5.268, 10.392, 2.351], [8.661, 6.354, 7.41], [1.294, 10.364, 8.15], [8.471, 9.212, 6.897], [9.754, 1.223, 7.911], [5.129, 3.944, 8.884], [8.206, 3.773, 8.832], [3.724, 2.077, 7.442], [5.819, 6.97, 8.024], [4.557, 4.943, 3.421], [0.968, 7.345, 6.649], [3.106, 5.144, 6.636], [0.799, 5.146, 3.978], [10.463, 1.927, 3.344], [9.15, 7.305, 4.483], [3.937, 2.125, 1.462], [7.452, 9.472, 9.602], [4.464, 9.705, 7.287], [1.299, 2.172, 6.135], [4.255, 2.395, 4.436], [10.593, 3.686, 1.026], [5.922, 7.135, 3.053], [5.746, 4.403, 0.749]]}}, "run_times": ["melt and quench on the learned potential PET-MAD-S 1.6 (with VASP's single points, to correct its pressure), 6 runs (98 to 103 atoms): 1,753 to 3,470 s each on 16 vCPUs (AMD EPYC, Intel Xeon).", "r²SCAN+rVV10 relaxation in VASP, 6 runs (98 to 103 atoms): 775 to 1,118 s each on 16 vCPUs (AMD EPYC, Intel Xeon).", "r²SCAN response to a field in VASP, 4 runs (98 to 103 atoms): 1,490 to 4,051 s each on 16 vCPUs (AMD EPYC, Intel Xeon).", "r²SCAN+rVV10 force constants in VASP, 4 runs (98 to 103 atoms): 1,407 to 2,781 s each on 16 vCPUs (AMD EPYC, Intel Xeon).", "r²SCAN+rVV10 elastic constants in VASP, 6 runs (98 to 103 atoms): 2,239 to 3,943 s each on 16 vCPUs (AMD EPYC, Intel Xeon).", "HSE06 levels in VASP, 4 runs (98 to 103 atoms): 229 to 426 s each on 16 vCPUs (AMD EPYC, Intel Xeon).", "r²SCAN optical spectrum in VASP, 4 runs (98 to 103 atoms): 1,390 to 3,230 s each on 16 vCPUs (AMD EPYC, Intel Xeon)."]}